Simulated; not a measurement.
{"formula": "Fe3Ru", "space_group": "P4/mmm", "property": "plasma frequency and Fermi velocity", "method": {"name": "r²SCAN", "program": "The DFT code and BoltzTraP2 26.3.1", "known_error": "In our tests on 28 metals, its plasma frequencies missed the measured ones by 13% in the median and were mostly too high, most of all in the magnets Fe and FeSn, at 1.7 and 2.6 times the measured."}, "notes": ["BoltzTraP2 interpolated the bands from 360 irreducible k-points. The sums over the Fermi surface are at 300 K, without spin–orbit coupling. The plasma frequency is Drude's, unscreened. All electrons are taken to have one mean free path λ, which isn't calculated. Correlations that make electrons heavier are left out.", "These are the figures of the magnetic order that is given, and can change much with that order.", "The remaining notes are on the crystal's structure and ground state.", "r²SCAN puts the magnetic metals Cr, Fe and Co too low in energy beside many of their compounds, so one that has been made can seem unstable, most of all where that element is among its competing phases.", "r²SCAN can give a metal moments that are too large, or that the real one lacks, and can choose the wrong order."], "values": {"plasma_frequency_eV": 4.67, "rms_fermi_velocity_1e5_m_per_s": 3.91, "resistivity_times_mean_free_path_1e-16_ohm_m2": 10.2, "lowest_plasma_frequency_eV": 4.29, "highest_plasma_frequency_eV": 4.85, "resistivity_times_mean_free_path_along_best_axis_1e-16_ohm_m2": 9.36, "resistivity_times_mean_free_path_along_worst_axis_1e-16_ohm_m2": 12.3, "spin_polarisation_of_current_percent": 19}, "structure": {"cell": {"a": 2.906, "c": 5.873}, "sites": [["Fe", "1a", 0, 0, 0], ["Fe", "2h", 0.5, 0.5, 0.2438], ["Ru", "1b", 0, 0, 0.5]], "relaxed_in": "r²SCAN", "starting_structure": "a calculated one from the Alexandria database"}, "ground_state": {"method": "r²SCAN", "program": "dft", "energy_above_hull_meV_per_atom": 16, "magnetic_order": "ferromagnetic"}, "notes_on_the_results": {"notes": ["The plasma frequency is 4.85 eV in the ab plane and 4.29 along c, with a root mean square of 4.67.", "The resistivity times λ is 9.36 × 10⁻¹⁶ Ω m² in the ab plane and 12.3 along c, with a harmonic mean of 10.2.", "The mean plasma frequency is 3.60 eV for the majority spin and 2.98 eV for the minority spin, which add in squares. In these sums the two spins have 0.48 and 0.20 states per eV and atom, with root-mean-square velocities of 3.59 and 4.57 × 10⁵ m/s. With one relaxation time, the current's spin polarisation is 19%, in favour of the majority spin."]}, "run_times": {"this_property": ["r²SCAN single point with band energies (4 atoms, 4,096 k-points, bands at 147 k-points, spin-polarised): 44 s on 4 vCPUs (Intel Xeon).", "r²SCAN single point with band energies, 2 runs (4 atoms, 4,096 k-points, spin-polarised): 15 s (bands at 320 k-points) and 16 s (bands at 360 k-points) on 16 vCPUs (Intel Xeon).", "BoltzTraP2, band interpolation and Boltzmann transport, 2 runs (4 atoms, 14 bands): 11 s (147 irreducible k-points) and 12 s (360 irreducible k-points) on 4 vCPUs (AMD EPYC).", "Together these used 13 vCPU-minutes."]}}